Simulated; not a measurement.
{"formula": "Ba2Ga4SnGe3", "space_group": "P-4m2", "property": "plasma frequency and Fermi velocity", "method": {"name": "r²SCAN", "program": "The DFT code and BoltzTraP2 26.3.1", "known_error": "In our tests on 28 metals, its plasma frequencies missed the measured ones by 13% in the median and were mostly too high, most of all in the magnets Fe and FeSn, at 1.7 and 2.6 times the measured."}, "notes": ["BoltzTraP2 interpolated the bands from 228 irreducible k-points. The sums over the Fermi surface are at 300 K, without spin–orbit coupling. The plasma frequency is Drude's, unscreened. All electrons are taken to have one mean free path λ, which isn't calculated. Correlations that make electrons heavier are left out.", "The remaining notes are on the crystal's structure and ground state.", "r²SCAN puts grey tin, the reference for Sn, about 0.1 eV per atom too far below white tin, the metal (against the real difference in Mehl et al., arXiv:2010.07168). So a metal's formation energy can be about 0.1 eV too high for each Sn atom, as our fit to measured intermetallics also finds, with a wide scatter. That changes its energy above the hull only where elemental Sn is a competing phase."], "structure": {"cell": {"a": 4.895, "c": 10.057}, "sites": [["Ba", "2g", 0, 0.5, 0.2434], ["Ga", "1a", 0, 0, 0], ["Ga", "1b", 0.5, 0.5, 0], ["Ga", "2g", 0, 0.5, 0.6277], ["Sn", "1c", 0.5, 0.5, 0.5], ["Ge", "1d", 0, 0, 0.5], ["Ge", "2g", 0, 0.5, 0.8838]], "relaxed_in": "r²SCAN", "starting_structure": "a calculated one from the Alexandria database"}, "values": {"plasma_frequency_eV": 5.44, "rms_fermi_velocity_1e5_m_per_s": 9.13, "resistivity_times_mean_free_path_1e-16_ohm_m2": 17.0, "lowest_plasma_frequency_eV": 1.48, "highest_plasma_frequency_eV": 6.58, "resistivity_times_mean_free_path_along_best_axis_1e-16_ohm_m2": 11.9, "resistivity_times_mean_free_path_along_worst_axis_1e-16_ohm_m2": 112}, "ground_state": {"method": "r²SCAN", "program": "dft", "energy_above_hull_meV_per_atom": 92, "magnetic_order": "none"}, "notes_on_the_results": {"notes": ["The plasma frequency is 6.58 eV in the ab plane and 1.48 along c, with a root mean square of 5.44. On their own k-mesh, these sums have 0.33 states per eV and atom at the Fermi level.", "The resistivity times λ is 11.9 × 10⁻¹⁶ Ω m² in the ab plane and 112 along c, with a harmonic mean of 17.0."]}, "run_times": {"this_property": ["r²SCAN single point with band energies (10 atoms, 192 k-points, bands at 40 k-points): 28 s on 4 vCPUs (AMD EPYC).", "r²SCAN single point with band energies, 4 runs (10 atoms, 192 k-points): from 14 s (bands at 105 k-points) to 34 s (bands at 320 k-points) on 16 vCPUs (AMD EPYC), summing to 93 s.", "BoltzTraP2, band interpolation and Boltzmann transport, 3 runs (10 atoms, 6 bands): from 6 s (40 irreducible k-points) to 10 s (228 irreducible k-points) on 4 vCPUs (Intel Xeon), summing to 23 s.", "Together these used 28 vCPU-minutes."]}}